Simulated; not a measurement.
{"formula": "Sc2MgTiN", "space_group": "P4/mmm", "property": "orbital make-up of the electronic states", "method": {"name": "r²SCAN, with Löwdin's projections of the states", "program": "our DFT code", "known_error": "In our tests on 61 crystals, our DFT code and VASP agreed within 0.05 eV on a centre and 1 point on a share nine times in ten, but another choice of orbitals often changes a share by 10 to 60% of itself, and typically moves a centre by 0.1 eV, or by 0.3 for an early metal's d and 0.7 for a metal's p."}, "notes": ["Our DFT code projects the states on free atoms' orbitals, made orthogonal by Löwdin's method, and our own script averages over energy, so counts and shares are approximate.", "A shell's centre is the mean energy of the middle 80% of its filled states, over all its element's atoms, and its marks are the means around their 10% and 90% points. Its count includes its share of the bonds, so a formally empty shell has one too.", "What a shell has below the lowest energy that is counted, as in the 2s bands of N, O and F, is left out, so its count can be short.", "Energies are from the Fermi level, and states are counted down to −12 eV. A shell may have gaps between its marks, so its centre is a mean and needn't be a level. Weight in a distant band can pull a mark far out, and the centre too.", "Densities of states are of both spins, and are converged to about 5%, except beside narrow peaks and in dips. Those at the Fermi level are averaged over about 0.1 eV, so beside a steep edge they take in its tail.", "The rest of the states lies in shells that aren't named, such as most elements' outer s, or in no orbital, as between the atoms. Most metals' empty p shells aren't projected on, so their neighbours' counts and shares take in part of that weight.", "The d shell of Sc is wide enough to take in part of the neighbours' states, so its weight in the filled states and at the Fermi level can be too high."], "values": {"filled_shells": {"Sc 3d": {"electrons_per_atom": 1.9, "centre_eV": -1.53, "lower_mark_eV": -4.6, "upper_mark_eV": -0.3}, "Ti 3d": {"electrons_per_atom": 2.8, "centre_eV": -1.41, "lower_mark_eV": -4.6, "upper_mark_eV": -0.2}, "N 2p": {"electrons_per_atom": 4.3, "centre_eV": -4.48, "lower_mark_eV": -5.5, "upper_mark_eV": -3.4}}, "states_at_the_fermi_level_per_eV_per_atom": 0.58, "mean_states_per_eV_per_atom_in_ranges_from_the_fermi_level": {"−1.5 to 0 eV": 0.77, "−0.3 to 0 eV": 0.65, "0 to 0.3 eV": 0.59, "0 to 1.5 eV": 0.82}, "shares_at_the_fermi_level_percent": {"Ti 3d": 46, "Sc 3d": 46, "N 2p": 1, "the rest": 6}, "states_at_the_fermi_level_per_eV_per_atom_of_its_element": {"Sc 3d": 0.66, "Ti 3d": 1.34, "N 2p": 0.034}}, "structure": {"cell": {"a": 4.489, "c": 4.215}, "sites": [["Sc", "2e", 0, 0.5, 0.5], ["Mg", "1a", 0, 0, 0], ["Ti", "1c", 0.5, 0.5, 0], ["N", "1d", 0.5, 0.5, 0.5]], "relaxed_in": "r²SCAN", "starting_structure": "a calculated one from the Alexandria database"}, "ground_state": {"method": "r²SCAN", "program": "our DFT code", "energy_above_hull_meV_per_atom": 62, "magnetic_order": "none"}, "notes_on_the_results": {"notes": ["Within 1.5 eV of the Fermi level the density of states, per eV and atom and averaged over about 0.1 eV, is highest (1.37) at +1.40 eV. Within 1.5 eV of the Fermi level it is lowest (0.47) at the lower end of that range."]}, "run_times": {"this_property": ["Our DFT code, r²SCAN single point with density of states (5 atoms, 576 k-points, 3,600-point k-mesh for the density of states): 22 s on 4 vCPUs (AMD EPYC)."]}}